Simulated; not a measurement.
{"formula": "La3Pd4Sn4", "space_group": "Immm", "property": "Bader charges", "method": {"name": "r²SCAN, with Bader's analysis of the density", "program": "our DFT code", "known_error": "In our tests on over 100 crystals, our DFT code's and VASP's mean charges of an element differed by 0.01 e in the median, and by about 0.3 e at most, in perchlorates, where our DFT code's match a calculation with all the electrons."}, "notes": ["Sites are numbered by element in the order of the structure's list, and are given only where an element's atoms differ by 0.05 e or more.", "A Bader charge is not an oxidation state: in a salt it's usually smaller, and in an alloy it also counts how the atoms share the space.", "Our own script averages the atoms' charges, and gives any maximum of the density on a bond between two like atoms of a non-metal or metalloid to those atoms.", "Electrons between the atoms, as in an electride, count as an atom's unless the density has a maximum there.", "The values leave out spin–orbit coupling."], "values": {"mean_charges_e": {"La": 1.46, "Pd": -1.07, "Sn": -0.03}, "charges_of_unlike_sites_e": {"La1": 1.53, "La2": 1.43, "Pd1": -1.16, "Pd2": -0.98}, "mean_basin_volumes_Å3": {"La": 22.8, "Pd": 23.8, "Sn": 23.4}}, "structure": {"cell": {"a": 4.422, "b": 7.494, "c": 15.528}, "sites": [["La", "2a", 0, 0, 0], ["La", "4j", 0.5, 0, 0.3797], ["Pd", "4h", 0, 0.196, 0.5], ["Pd", "4i", 0, 0, 0.2183], ["Sn", "8l", 0, 0.3016, 0.3312]], "relaxed_in": "r²SCAN", "starting_structure": "a calculated one from the Alexandria database"}, "ground_state": {"method": "r²SCAN", "program": "our DFT code", "energy_above_hull_meV_per_atom": 84, "magnetic_order": "none"}, "notes_on_the_results": {"notes": ["The remaining notes are on the crystal's structure and ground state.", "Another structure of this formula, one built by analogy with a form of La₃Pd₄Ge₄, in space group Immm too but with its atoms arranged differently, lies 49 meV per atom below the crystal."]}, "run_times": {"this_property": ["Our DFT code, r²SCAN single point with Bader charges (11 atoms, 432 k-points): 34 s on 16 vCPUs (Intel Xeon)."]}}